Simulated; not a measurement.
{"formula": "PbZrGeO5", "space_group": "C2/c", "property": "electric field gradients and quadrupole couplings", "method": {"name": "r²SCAN", "program": "dft", "known_error": "In our tests on 74 crystals, 83 quadrupole couplings of various elements lay typically 10% from the measured ones, and within 25% four times in five, though small ones can be far off."}, "notes": ["The gradients are for atoms at rest. Vzz is the tensor's principal value of largest size. A coupling is the size of eQVzz/h, for the isotope's tabulated quadrupole moment Q (Stone, IAEA, INDC(NDS)-0833, 2021). A site's number counts its element's sites in the structure's order.", "Spin–orbit coupling is left out, which can move the gradients at and beside Pb. In our tests it moved some heavy elements' by next to nothing, and Bi's in Bi₂Se₃ by over half.", "We haven't compared a gradient at Pb with measurement, so the known error doesn't cover it.", "The remaining notes are on the crystal's structure and ground state.", "The gap in r²SCAN is typically 20 to 30% too narrow, by our tests.", "With spin–orbit coupling a gap in r²SCAN is usually too narrow, so it needn't be nearer the real one than the gap without."], "caution": "Some of these results are doubtful; see the notes after them.", "values": {"sites": {"Pb": {"Vzz_1e21_V_per_m2": -30.5, "asymmetry": 0.93}, "Zr": {"Vzz_1e21_V_per_m2": -13.1, "asymmetry": 0.6, "isotope": "91Zr", "quadrupole_coupling_size_MHz": 55.8, "highest_NQR_line_MHz": 15.8}, "Ge": {"Vzz_1e21_V_per_m2": 2.17, "asymmetry": 0.05, "isotope": "73Ge", "quadrupole_coupling_size_MHz": 10.3, "highest_NQR_line_MHz": 1.71}, "O1": {"Vzz_1e21_V_per_m2": 3.29, "asymmetry": 0.28, "Vzz_axis": "along b", "isotope": "17O", "quadrupole_coupling_size_MHz": 2.03, "highest_NQR_line_MHz": 0.601}, "O2": {"Vzz_1e21_V_per_m2": 8.15, "asymmetry": 0.12, "Vzz_axis": "towards a neighbouring Ge", "isotope": "17O", "quadrupole_coupling_size_MHz": 5.05, "highest_NQR_line_MHz": 1.51}, "O3": {"Vzz_1e21_V_per_m2": 8.72, "asymmetry": 0.17, "Vzz_axis": "towards a neighbouring Ge", "isotope": "17O", "quadrupole_coupling_size_MHz": 5.4, "highest_NQR_line_MHz": 1.61}}}, "structure": {"cell": {"a": 7.042, "b": 9.435, "c": 7.589, "beta": 113.99}, "sites": [["Pb", "4e", 0, 0.3218, 0.25], ["Zr", "4a", 0, 0, 0], ["Ge", "4e", 0, 0.6823, 0.25], ["O", "4e", 0, 0.0758, 0.25], ["O", "8f", 0.0998, 0.2091, 0.6165], ["O", "8f", 0.1914, 0.4281, 0.9127]], "relaxed_in": "r²SCAN", "starting_structure": "a calculated one from the Alexandria database"}, "ground_state": {"method": "r²SCAN", "program": "dft", "energy_above_hull_meV_per_atom": 21, "magnetic_order": "none"}, "notes_on_the_results": {"notes": ["By Löwdin's projections, O1's p orbital along the axis of Vzz holds 1.61 electrons, and the two across it 1.70 each on average; O2's p orbital along the axis of Vzz holds 1.55 electrons, and the two across it 1.75 each on average; O3's p orbital along the axis of Vzz holds 1.54 electrons, and the two across it 1.76 each on average. These counts move charge from anions to cations, so they compare only between sites with like neighbours, and to about 0.03 electron. In our tests such counts followed large changes of a gradient, but not always those of about 10%.", "Where the asymmetry is near 1, Vzz's sign and axis say little."]}, "run_times": {"this_property": ["r²SCAN single point with electric field gradients (16 atoms, 180 k-points): 4 s on 16 vCPUs (AMD EPYC).", "r²SCAN single point (16 atoms, 180 k-points): 14 s on 16 vCPUs (Intel Xeon).", "Together these used 4.8 vCPU-minutes."]}}